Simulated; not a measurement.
{"formula": "Ba5Nd8Mn4O21", "space_group": "I4/m", "property": "magnetic ordering temperature, exchange couplings and magnons", "method": {"name": "r²SCAN+U (U = 1.7 eV on Mn) fit to collinear orders' energies, with a classical Monte Carlo", "program": "Our DFT code and UppASD 6.0.2", "known_error": "On oxides and fluorides with a U it was mostly too low, and came within a quarter of the measured ordering temperature for 7 of 9 in our first test but only 1 of 11 in a second, where it gave 0.1 to 2 times the measured one, and it was far too high for a ferromagnetic iodide."}, "notes": ["These values belong to the calculated collinear order, which may well not be the real one, and another order would have others.", "The couplings are from the energies of collinear orders, with the relaxed crystal held. 19 runs were made, in cells of up to 76 atoms. The k-meshes have 8 to 24 points.", "The model leaves out anisotropy, which can hold a collinear order against a small gain.", "The Curie–Weiss temperature is much rougher than an ordering temperature, and can have the wrong sign where couplings compete.", "A coupling's neighbours are the number of such pairs that an atom of its first site has, on average.", "With the same couplings, quantum spins S would have mean-field and Curie–Weiss temperatures (S + 1)/S times as large as these classical ones.", "With a U the couplings and magnons may still be too strong. Classical spins order too low, which can hide that in the temperature.", "The remaining notes are on the crystal's structure and ground state.", "Nd is calculated as trivalent, with its 4f electrons held in the core, so their moment and levels are left out. Its PAW file is pslibrary's, regenerated with an added f projector that was set by agreement with VASP.", "In our tests on oxides of divalent Mn or Ni, the gap in r²SCAN with a U was mostly too narrow, by up to 1.8 eV.", "r²SCAN+U can choose the wrong magnetic order, or give one to a crystal that really has none."], "caution": "Some of these results are doubtful; see the notes after them.", "structure": {"cell": {"a": 14.272, "c": 5.908}, "sites": [["Ba", "2a", 0, 0, 0], ["Ba", "8h", 0.1357, 0.469, 0], ["Nd", "8h", 0.1681, 0.7531, 0], ["Nd", "8h", 0.3562, 0.5887, 0], ["Mn", "8h", 0.0405, 0.253, 0], ["O", "2b", 0, 0, 0.5], ["O", "8h", 0.0316, 0.6229, 0], ["O", "16i", 0.0458, 0.8207, 0.2469], ["O", "16i", 0.1469, 0.2608, 0.2448]], "relaxed_in": "r²SCAN+U (U = 1.7 eV on Mn)", "starting_structure": "a measured one from the Crystallography Open Database"}, "values": {"neel_temperature_without_4f_moments_K": null, "mean_field_temperature_without_4f_moments_K": null, "curie_weiss_temperature_without_4f_moments_K": -17, "model_keeps_the_order": false, "magnon_bandwidth_meV": null, "mean_spins_with_what_they_induce_μB": {"Mn": 5.0}, "chief_couplings": [{"pair": "Mn–Mn", "distance_Å": 5.17, "neighbours": 2, "spins": "opposed", "J_meV": -1.25}, {"pair": "Mn–Mn", "distance_Å": 5.85, "neighbours": 4, "spins": "half opposed", "J_meV": -0.2}, {"pair": "Mn–Mn", "distance_Å": 5.91, "neighbours": 2, "spins": "opposed", "J_meV": -0.15}, {"pair": "Mn–Mn", "distance_Å": 6.67, "neighbours": 2, "spins": "half opposed", "J_meV": -0.32}, {"pair": "Mn–Mn", "distance_Å": 7.15, "neighbours": 1, "spins": "half opposed", "J_meV": -0.16}, {"pair": "Mn–Mn", "distance_Å": 7.31, "neighbours": 1, "spins": "parallel", "J_meV": -0.23}, {"pair": "Mn–Mn", "distance_Å": 7.85, "neighbours": 4, "spins": "parallel", "J_meV": 0.04}, {"pair": "Mn–Mn", "distance_Å": 8.8, "neighbours": 2, "spins": "half opposed", "J_meV": -0.01}, {"pair": "Mn–Mn", "distance_Å": 9.4, "neighbours": 2, "spins": "opposed", "J_meV": -0.01}]}, "ground_state": {"method": "r²SCAN+U", "program": "our DFT code", "energy_above_hull_meV_per_atom": 0, "magnetic_order_without_4f_moments": "antiferromagnetic"}, "notes_on_the_results": {"notes": ["They are fitted to E = −Σ J e·e over pairs of unit vectors, so a positive J favours parallel spins. There are 10 couplings, out to 9.4 Å, which take in those of longer bonds. Of the couplings, 1 is too small to tell from none, and taken as none. The fit misses the energies by 0.01 meV per spin, where those energies span 3.7 meV per spin. The 4f spins of Nd are left out, since those electrons are held in the core. So these results are for the other spins alone. In the real crystal the 4f spins couple to those, which can change the order, its temperature and its magnons, most where the other spins' own couplings are weak.", "All of one atom's couplings add up to: Mn +2.78 meV. In such a sum each counts as positive where it favours this order. In the model, parallel spins lie 3.7 meV per spin above this order, with the structure held.", "Cooled in UppASD, the model ends in a spiral or canted state, 0.08 meV per spin below this order. That gain is 5.5% of the cooled state's energy. In that state the Mn–Mn pairs at 5.85 Å that are opposed in this order have a mean cosine of 0.00, and the Mn–Mn pairs at 5.85 Å that are parallel in this order have a mean cosine of 0.00.", "In a classical Monte Carlo (UppASD) the cooled state orders at 4.4 K, against 11 K in mean field. Since that state isn't the collinear order that was calculated, neither of its temperatures is given as a value.", "The remaining notes are on the crystal's structure and ground state.", "The lowest calculated mixture of competing phases rests on the fitted energy of Mn, with which that metal's compounds are usually off by 0.1 eV for each of its atoms, and seldom by over 0.3. Alloys and other metal-rich compounds of Mn are left out in r²SCAN+U, and one of them might lower the mixture."]}, "run_times": {"this_property": ["Our DFT code, r²SCAN+U single point, 19 runs (spin-polarised): from 18 s (38 atoms, 24 k-points) to 73 s (76 atoms, 15 k-points) on 16 vCPUs, summing to 14 min.", "UppASD, classical Heisenberg Monte Carlo temperature scan with the model's ground state (8 spins and 80 couplings per cell, supercells of some thousands of spins): 34 s on 16 vCPUs (Intel Xeon).", "Together these used 3.9 vCPU-hours."]}}